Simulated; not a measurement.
{"formula": "Na3Ca3AlP4", "space_group": "P6_3mc", "property": "electronic permittivity and Born charges", "method": {"name": "HSE06 perturbation theory, with the ions held, on the structure from r²SCAN", "program": "dft", "known_error": "In our tests of HSE06 on 19 crystals without moments, the electronic permittivity was typically 2% from the measured one, and at worst 35% too low."}, "notes": ["Those differ slightly, which adds to the error of any difference between the runs, and can by itself fail a check.", "The indices and the reflectance, at normal incidence, hold well below the gap and above the vibrations, and the polarisability is by Clausius and Mossotti's relation. A single permittivity is a mean over directions, and the single index and the reflectance follow from the mean electronic permittivity. The principal indices are listed lowest first, and the birefringence is their spread.", "Tensors have x along a and y in the plane of a and b, and a Born tensor is that of the atom at its site's listed position, with a row for each direction of the field. An element's sites are numbered in the structure's order.", "The structure's stability wasn't tested in HSE06.", "The remaining notes are on the crystal's structure and ground state.", "The gap in r²SCAN is typically 20 to 30% too narrow, by our tests."], "caution": "Some of these results are doubtful; see the notes after them.", "values": {"electronic_permittivity": 6.15, "refractive_index": 2.48, "principal_refractive_indices": [2.45, 2.45, 2.541], "birefringence": 0.091, "reflectance_below_the_gap": 0.181, "electronic_polarisability_Å3_per_formula_unit": 38.5, "electronic_permittivity_tensor": [[6.0, 0, 0], [0, 6.0, 0], [0, 0, 6.46]], "born_charges_e": [{"site": "Na", "mean": 1.09, "tensor": [[1.05, 0.18, -0.07], [0.18, 1.26, 0.04], [-0.13, 0.07, 0.97]]}, {"site": "Ca", "mean": 2.09, "tensor": [[2.36, -0.71, -0.52], [-0.71, 1.54, 0.3], [-0.18, 0.11, 2.36]]}, {"site": "Al", "mean": 1.7, "tensor": [[1.53, 0, 0], [0, 1.53, 0], [0, 0, 2.05]]}, {"site": "P1", "mean": -3.01, "tensor": [[-2.56, 0, 0], [0, -2.56, 0], [0, 0, -3.91]]}, {"site": "P2", "mean": -2.74, "tensor": [[-2.69, -0.13, -0.26], [-0.13, -2.84, 0.15], [-0.15, 0.09, -2.7]]}]}, "structure": {"cell": {"a": 9.158, "c": 7.025}, "sites": [["Na", "6c", 0.1357, 0.8643, 0], ["Ca", "6c", 0.474, 0.526, 0.3301], ["Al", "2b", "1/3", "2/3", 0.7096], ["P", "2b", "1/3", "2/3", 0.0546], ["P", "6c", 0.1919, 0.8081, 0.603]], "relaxed_in": "r²SCAN", "starting_structure": "a measured one from the Crystallography Open Database"}, "ground_state": {"method": "r²SCAN", "program": "dft", "energy_above_hull_meV_per_atom": 0, "magnetic_order": "none"}, "notes_on_the_results": {"notes": ["The field's k-mesh was a little too coarse. So HSE06's response is corrected by two thirds of the change that r²SCAN shows from that mesh to a converged one, since HSE06's electronic permittivity changed by about that share in our tests. Uncorrected, the mean electronic permittivity is 6.01."]}, "run_times": {"this_property": ["HSE06 single point (22 atoms, 12 k-points): 26 s on 16 vCPUs (AMD EPYC).", "HSE06 DFPT permittivity and Born charges with their ground state (22 atoms, 12 k-points): 6.6 min on 32 vCPUs (AMD EPYC).", "r²SCAN DFPT permittivity and Born charges with their ground state (22 atoms, 12 k-points): 58 s on 16 vCPUs (AMD EPYC).", "r²SCAN DFPT permittivity and Born charges with their ground state (22 atoms, 36 k-points, further k-points of its own for the field's response): 50 s on 16 vCPUs (AMD EPYC).", "Together these used 4.1 vCPU-hours."]}}